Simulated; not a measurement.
{"formula": "LaSi2", "space_group": "I4_1/amd", "property": "relaxed structure and ground state", "method": {"name": "optB88-vdW", "program": "VASP 6.6.1", "in_general": "The crystal is relaxed with density functional theory in VASP, a plane-wave PAW code, using optB88-vdW, a nonlocal van der Waals functional, with spin. DFT starts from a learned potential's guess (PET-MAD or PET-OMat) where that lies near the starting structure, and from the starting structure too where the guess goes far. A few collinear magnetic orders are tried wherever a moment survives, and the relaxation keeps the starting symmetry unless such an order lowers it. All this is at 0 K, for perfectly ordered crystals, without zero-point energy, spin–orbit coupling or a Hubbard U. VASP gives the energies, forces and stresses, and our own optimiser moves the atoms and the cell, with the stress corrected for the finite cutoff."}, "structure": {"origin_choice": 2, "cell": {"a": 4.365, "c": 13.839}, "sites": [["La", "4a", 0, 0.75, 0.125], ["Si", "8e", 0, 0.25, 0.2902]], "relaxed_in": "optB88-vdW", "starting_structure": "a calculated one from the Materials Project", "before_relaxation": {"space_group": "I4_1/amd", "origin_choice": 2, "cell": {"a": 4.388, "c": 13.61}, "sites": [["La", "4a", 0, 0.75, 0.125], ["Si", "8e", 0, 0.25, 0.2892]]}}, "values": {"volume_Å3_per_atom": 21.97, "density_g_per_cm3": 4.91, "formation_energy_eV_per_atom": -0.626, "band_gap_eV": 0.0, "magnetic_order": "none"}, "notes_on_the_results": {"notes": ["Relaxed LaSi₂: space group I4_1/amd, 6 atoms in the primitive cell, 21.97 Å³ per atom, 4.91 g/cm³", "Neighbours: La has 12 Si (4 at 3.16 and 8 at 3.30 Å). Si has 3 Si (1 at 2.35 and 2 at 2.45 Å) and 6 La (2 at 3.16 and 4 at 3.30 Å).", "Formation energy: −0.626 eV per atom, from double hcp La (space group P6_3/mmc) and Si (space group Fd-3m).", "Magnetism: no moments. No lower state came from starting with parallel spins.", "Band gap (optB88-vdW): none, so it is a metal. The density of states at the Fermi level, averaged over about 0.1 eV, is 0.54 per eV per atom."]}, "run_times": {"this_calculation": ["VASP, optB88-vdW single point, 4 runs (6 atoms): from 19 s (200 k-points, light settings) to 41 s (400 k-points) on 16 vCPUs (AMD EPYC), summing to 2.0 min.", "The learned potential PET-OMat, finite-difference Hessian to precondition DFT's relaxation, 2 runs (6 atoms): 8 to 10 s each on 4 vCPUs (AMD EPYC).", "VASP, optB88-vdW relaxation, 2 runs (6 atoms): 2.4 min (147 k-points, 8 steps) and 3.1 min (400 k-points, 5 steps) on 16 vCPUs (AMD EPYC).", "VASP, optB88-vdW single point with band energies (6 atoms, 400 k-points, bands at 87 k-points): 79 s on 16 vCPUs (Intel Xeon).", "Together these used 2.4 vCPU-hours."]}}